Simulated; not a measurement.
{"formula": "BaBi3", "space_group": "Pm-3m", "property": "electron–phonon coupling and superconductivity", "method": {"name": "An attempt at harmonic phonons and their coupling to the electrons by linear response in r²SCAN, without spin–orbit coupling", "program": "dft", "known_error": "In our tests, several metals that have been made had an imaginary phonon in PBEsol, and of the 48 that didn't, three had one in r²SCAN."}, "notes": ["The second relaxation and the linear response have no dispersion forces.", "The remaining notes are on the crystal's structure and ground state.", "A real form can lie above another if it is made at high pressure or temperature. DFT can also misrank two forms, as r²SCAN puts rutile above anatase, and hcp Co above bcc."], "caution": "The crystal's structure or ground state is in some doubt; see the notes after the results.", "structure": {"cell": {"a": 5.108}, "sites": [["Ba", "1a", 0, 0, 0], ["Bi", "3c", 0, 0.5, 0.5]], "relaxed_in": "r²SCAN+rVV10", "starting_structure": "a calculated one from the Materials Project"}, "values": {"electron_phonon_coupling_lambda": null, "superconducting_temperature_K": null}, "ground_state": {"method": "r²SCAN+rVV10", "program": "dft", "energy_above_hull_meV_per_atom": 47, "magnetic_order": "none"}, "notes_on_the_results": {"notes": ["No value is given. In r²SCAN it has an imaginary harmonic phonon, of 2.3i meV at q = (0.33, 0.33, 0) in the reciprocal axes of the cell that is given. The crystal may distort, or be held by its atoms' own motion, or the functional may be wrong. A mode this small can also come from too few k-points. In that phonon, Bi has 99% of the atoms' mean square displacement. Of the mean square motion between Bi and its nearest neighbours (Ba and Bi), 40% is along the bonds and the rest across them. For the linear response, the crystal was first relaxed again in r²SCAN, where its volume is 2.3% larger. Spin–orbit coupling is left out, which may matter with Bi.", "The remaining notes are on the crystal's structure and ground state.", "Another structure of this formula, one built by analogy with a form of BaSb₃, in space group C2/m, lies 27 meV per atom below the crystal."]}, "run_times": {"this_property": ["r²SCAN single point (4 atoms, 5×5×5 k-mesh): 4 s on 4 vCPUs (Intel Xeon 6975P-C).", "r²SCAN relaxation, 2 runs (4 atoms): 4 s (250 k-points, 4 steps) and 10 s (1,458 k-points, 3 steps) on 4 vCPUs.", "r²SCAN DFPT electron–phonon coupling with its ground state, Boltzmann resistivity and Eliashberg equations, stopped early after an imaginary phonon (4 atoms, 6×6×6 k-mesh, 3×3×3 q-mesh): 6.5 min on 16 vCPUs (AMD EPYC).", "Together these used 1.8 vCPU-hours."]}}